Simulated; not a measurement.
{"formula": "Pt2RhTe6", "space_group": "C2/m", "property": "Bader charges", "method": {"name": "r²SCAN+rVV10, with Bader's analysis of the density", "program": "our DFT code", "known_error": "In our tests on over 100 crystals, our DFT code's and VASP's mean charges of an element differed by 0.01 e in the median, and by about 0.3 e at most, in perchlorates, where our DFT code's match a calculation with all the electrons."}, "notes": ["Sites are numbered by element in the order of the structure's list, and are given only where an element's atoms differ by 0.05 e or more.", "A Bader charge is not an oxidation state: in a salt it's usually smaller, and in an alloy it also counts how the atoms share the space.", "Our own script averages the atoms' charges, and gives any maximum of the density on a bond between two like atoms of a non-metal or metalloid to those atoms.", "Electrons between the atoms, as in an electride, count as an atom's unless the density has a maximum there.", "The values leave out spin–orbit coupling."], "values": {"mean_charges_e": {"Pt": -0.44, "Rh": -0.18, "Te": 0.18}, "charges_of_unlike_sites_e": {"Te1": 0.18, "Te2": 0.24, "Te3": 0.12}, "mean_basin_volumes_Å3": {"Pt": 20.5, "Rh": 17.6, "Te": 30.4}}, "structure": {"cell": {"a": 12.018, "b": 3.959, "c": 10.987, "beta": 112.85}, "sites": [["Pt", "4i", 0.3338, 0, 0.6667], ["Rh", "2a", 0, 0, 0], ["Te", "4i", -0.0041, 0, 0.7582], ["Te", "4i", 0.3282, 0, 0.4197], ["Te", "4i", 0.3411, 0, 0.914]], "relaxed_in": "r²SCAN+rVV10", "starting_structure": "a calculated one from the Alexandria database"}, "ground_state": {"method": "r²SCAN+rVV10", "program": "our DFT code", "energy_above_hull_meV_per_atom": 56, "magnetic_order": "none"}, "notes_on_the_results": {"notes": ["The remaining notes are on the crystal's structure and ground state.", "The crystal lies 56 meV per atom above another structure of this formula, one built by analogy with a form of Ni₂RhTe₆, in space group P-31m.", "Spin–orbit coupling takes the ground state's density of states at the Fermi level from 0.35 to 0.25 per eV per atom."]}, "run_times": {"this_property": ["Our DFT code, r²SCAN+rVV10 single point with Bader charges (9 atoms, 432 k-points): 21 s on 16 vCPUs (AMD EPYC)."]}}